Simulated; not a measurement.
{"formula": "KZn(CO3)F", "space_group": "P-6c2", "property": "dielectric response", "method": {"name": "r²SCAN perturbation theory, at 0 K", "program": "dft", "known_error": "In our tests against measurements, in r²SCAN, electronic permittivities of main-group and closed-shell compounds were typically 4% too high (65 crystals), and static ones under 20 were 4% off (85, mostly measured at room temperature)."}, "notes": ["The indices and the reflectance, at normal incidence, hold well below the gap and above the vibrations, and the polarisability is by Clausius and Mossotti's relation. A single permittivity is a mean over directions, and the single index and the reflectance follow from the mean electronic permittivity. The principal indices are listed lowest first, and the birefringence is their spread.", "Tensors have x along a and y in the plane of a and b, and a Born tensor is that of the atom at its site's listed position, with a row for each direction of the field.", "The listed frequencies are harmonic, at Γ and transverse, with each degenerate set given once. Stability away from Γ wasn't calculated.", "The static permittivity is for a cell that keeps its shape, so it leaves out any part from a piezoelectric strain.", "The remaining notes are on the crystal's structure and ground state.", "The gap in r²SCAN is typically 20 to 30% too narrow, by our tests."], "structure": {"cell": {"a": 5.003, "c": 8.368}, "sites": [["K", "2a", 0, 0, 0], ["Zn", "2d", "1/3", "2/3", 0.25], ["C", "2f", "2/3", "1/3", 0.25], ["O", "6k", 0.3971, 0.0918, 0.25], ["F", "2c", "1/3", "2/3", 0]], "relaxed_in": "r²SCAN", "starting_structure": "a measured one from the Crystallography Open Database"}, "values": {"static_permittivity": 6.52, "electronic_permittivity": 2.47, "ionic_permittivity": 4.05, "refractive_index": 1.57, "principal_refractive_indices": [1.487, 1.613, 1.613], "birefringence": 0.126, "reflectance_below_the_gap": 0.049, "electronic_polarisability_Å3_per_formula_unit": 7.12, "static_permittivity_tensor": [[6.46, 0, 0], [0, 6.46, 0], [0, 0, 6.64]], "electronic_permittivity_tensor": [[2.6, 0, 0], [0, 2.6, 0], [0, 0, 2.21]], "born_charges_e": [{"site": "K", "mean": 1.2, "tensor": [[1.17, 0, 0], [0, 1.17, 0], [0, 0, 1.26]]}, {"site": "Zn", "mean": 2.25, "tensor": [[2.21, 0.2, 0], [-0.2, 2.21, 0], [0, 0, 2.32]]}, {"site": "C", "mean": 2.17, "tensor": [[3.12, -0.5, 0], [0.5, 3.12, 0], [0, 0, 0.26]]}, {"site": "O", "mean": -1.46, "tensor": [[-1.43, -0.4, 0], [-0.66, -2.27, 0], [0, 0, -0.69]]}, {"site": "F", "mean": -1.22, "tensor": [[-0.95, 0, 0], [0, -0.95, 0], [0, 0, -1.76]]}], "infrared_active_frequencies_cm-1": [91, 137, 143, 173, 192, 283, 284, 348, 747, 748, 829, 1446, 1451], "permittivity_that_each_adds": [0.0, 0.96, 0.33, 0.5, 0.98, 0.01, 0.84, 0.16, 0.0, 0.01, 0.01, 0.0, 0.24], "other_optical_frequencies_cm-1": [99, 111, 164, 182, 213, 242, 258, 277, 333, 419, 839, 1103, 1104], "highest_polar_longitudinal_frequency_cm-1": 1553}, "ground_state": {"method": "r²SCAN", "program": "dft", "energy_above_hull_meV_per_atom": 0, "magnetic_order": "none"}, "notes_on_the_results": {"notes": ["Of the 4.05 that the ions add to the mean permittivity, 0.98 comes from the vibration at 192 cm⁻¹ (kinetic energy 50% K and 32% O), 0.96 from that at 137 cm⁻¹ (77% K) and 0.84 from that at 284 cm⁻¹ (46% O, 42% Zn and 11% C). The polar vibrations' mean frequency, weighted by what each adds and taken over inverse squares, is 182 cm⁻¹.", "The lowest optical vibration's kinetic energy is 56% Zn and 35% O, and the highest one's 73% C and 27% O."]}, "run_times": {"this_property": ["r²SCAN DFPT Γ-point phonons, permittivity and Born charges with their ground state (14 atoms, 75 k-points, further k-points of its own for the field's response): 24 s on 16 vCPUs (AMD EPYC)."]}}